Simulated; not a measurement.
{"formula": "V4GaAl4", "space_group": "I4/mmm", "property": "plasma frequency and Fermi velocity", "method": {"name": "r²SCAN", "program": "The DFT code and BoltzTraP2 26.3.1", "known_error": "In our tests on 28 metals, its plasma frequencies missed the measured ones by 13% in the median and were mostly too high, most of all in the magnets Fe and FeSn, at 1.7 and 2.6 times the measured."}, "notes": ["BoltzTraP2 interpolated the bands from 259 irreducible k-points. The sums over the Fermi surface are at 300 K, without spin–orbit coupling. The plasma frequency is Drude's, unscreened. All electrons are taken to have one mean free path λ, which isn't calculated. Correlations that make electrons heavier are left out.", "These are the figures of the magnetic order that is given, and can change much with that order.", "The remaining notes are on the crystal's structure and ground state.", "r²SCAN's large moments on V made several metals' volumes over 5% too large in our tests."], "caution": "The crystal's structure or ground state is in some doubt; see the notes after the results.", "structure": {"cell": {"a": 8.51, "c": 3.649}, "sites": [["V", "8i", 0.3244, 0, 0], ["Ga", "2a", 0, 0, 0], ["Al", "8h", 0.3313, 0.3313, 0]], "relaxed_in": "r²SCAN", "starting_structure": "a calculated one from the Alexandria database"}, "values": {"plasma_frequency_eV": 2.91, "rms_fermi_velocity_1e5_m_per_s": 3.68, "resistivity_times_mean_free_path_1e-16_ohm_m2": 22.9, "lowest_plasma_frequency_eV": 2.52, "highest_plasma_frequency_eV": 3.57, "resistivity_times_mean_free_path_along_best_axis_1e-16_ohm_m2": 15.5, "resistivity_times_mean_free_path_along_worst_axis_1e-16_ohm_m2": 30.0}, "ground_state": {"method": "r²SCAN", "program": "dft", "energy_above_hull_meV_per_atom": 105, "magnetic_order": "antiferromagnetic"}, "notes_on_the_results": {"notes": ["The plasma frequency is 2.52 eV in the ab plane and 3.57 along c, with a root mean square of 2.91. On their own k-mesh, these sums have 0.35 states per eV and atom at the Fermi level.", "The resistivity times λ is 30.0 × 10⁻¹⁶ Ω m² in the ab plane and 15.5 along c, with a harmonic mean of 22.9.", "The remaining notes are on the crystal's structure and ground state.", "Only some starts reach its moments, and DFT often gives such a metal moments that the real one lacks, so this one's may not be real."]}, "run_times": {"this_property": ["r²SCAN single point with band energies, 3 runs (9 atoms, 648 k-points, spin-polarised): from 11 s (bands at 320 k-points) to 43 s (bands at 121 k-points) on 16 vCPUs, summing to 76 s.", "BoltzTraP2, band interpolation and Boltzmann transport, 2 runs (9 atoms, 12 bands): 7 s (259 irreducible k-points) and 8 s (121 irreducible k-points) on 4 vCPUs (AMD EPYC).", "Together these used 21 vCPU-minutes."]}}